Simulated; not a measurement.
{"formula": "Cu2HgGeS4", "space_group": "I-42m", "property": "point defect", "of": {"defect": "S vacancy"}, "method": {"name": "DD-RSH-CAM supercell at one k-point, with the atoms held where r²SCAN left them after a search in PBEsol, and corrected for its size", "program": "VASP 6.6.1, with our DFT code for the band gap and the permittivities, and pydefect 0.10.1 for the correction", "known_error": "Seven anion vacancies' levels were 0.2 eV from measured ones on average."}, "notes": ["Those differ slightly, which adds to the error of any difference between the runs, and can by itself fail a check.", "Charges from +2 to −2 were calculated, in a supercell of 48 atoms whose images lie 10.2 Å apart. There, at one mean-value k-point, away from Γ, VASP relaxed 13 defect structures with PBEsol, and then, with r²SCAN, the best at each charge that the defect held. A relaxation stops, often at its first step in the second functional, once it is predicted to gain under 4 meV more in the first or 8 meV in the second, and that gain is counted. One that runs out of steps may have up to 50 meV left. The size correction (after Kumagai and Oba) uses a static permittivity of 12.3 to 15.0 by axis, from our DFT code's perturbation theory with r²SCAN. That functional gives this crystal a direct gap of only 0.31 eV, so the permittivity is a rough one, from a coarse k-mesh that avoids the points of high symmetry.", "Only the nearest neighbours are listed, so longer bonds may be left out.", "The remaining notes are on the crystal's structure and ground state.", "The ground state's two gaps alone don't show whether spin–orbit coupling has inverted the bands.", "r²SCAN puts Cu's and Ag's filled d levels too high, so such a compound's gap is typically 0.6 to 1.1 eV too narrow, and can close."], "structure": {"cell": {"a": 5.507, "c": 10.492}, "sites": [["Cu", "4d", 0, 0.5, 0.25], ["Hg", "2a", 0, 0, 0], ["Ge", "2b", 0, 0, 0.5], ["S", "8i", 0.2251, 0.2251, 0.365]], "relaxed_in": "r²SCAN", "starting_structure": "a measured one from the Crystallography Open Database"}, "values": {"host_band_gap_eV": 1.44, "stable_charges": [0], "transition_levels": []}, "ground_state": {"method": "r²SCAN", "program": "our DFT code", "energy_above_hull_meV_per_atom": 0, "magnetic_order": "none"}, "notes_on_the_results": {"notes": ["VASP then ran DD-RSH-CAM on three of the defect's structures and on the perfect cell, with the atoms held. Those are the states that were stable in r²SCAN or might become so, and the hybrid hasn't tested any other charge. The valence-band top is the perfect cell's highest level, moved by r²SCAN's step from its k-point to the true top, and the gap of 1.4 eV is DD-RSH-CAM's by our DFT code. These values leave out spin–orbit coupling, which narrows the ground state's gap by 0.03 eV. DD-RSH-CAM's share of exact exchange falls from 100% at short range to 10% at long range, which is the inverse of the crystal's electronic permittivity, and is half way between at 0.4 Å. In our tests DD-RSH-CAM gives Cu₂O its measured gap, but makes those of CuCl, CuBr and CuI 0.5 to 0.8 eV too wide.", "The defect is neutral at every Fermi level, with no level found in the gap. No positive state was found to be stable in the gap. No negative state was found to be stable in the gap (though the crossing (0/−1) lies only 0.01 eV inside the conduction band).", "Counting from the valence-band top, the study from r²SCAN's energies, in HSE06's gap of 1.1 eV, has no level in the gap.", "At a charge of 0, one Hg atom nearby moves 1.0 Å towards the site, and then has 1 Ge at 2.72 Å and 3 S at 2.81 to 3.02 Å."]}, "run_times": {"this_property": ["Our DFT code, r²SCAN DFPT permittivity and Born charges with their ground state (8 atoms, 245 k-points, 10×10×10 k-mesh for the density and further k-points of its own for the field's response): 38 s on 16 vCPUs (AMD EPYC).", "Our DFT code, RPA@r²SCAN dielectric matrix at one q-point with its ground state (8 atoms, 4 k-points, 664 empty bands, 150 eV screening cutoff): 10 s on 16 vCPUs (AMD EPYC).", "Our DFT code, DD-RSH-CAM single point (8 atoms, 5×5×5 k-mesh): 39 s on 16 vCPUs (AMD EPYC).", "Our DFT code, DD-RSH-CAM's screened stand-in single point with band energies (8 atoms, 5×5×5 k-mesh, bands at 2 k-points): 69 s on 16 vCPUs (AMD EPYC).", "Our DFT code, HSE06 single point with band energies (8 atoms, 5×5×5 k-mesh, bands at 2 k-points): 45 s on 16 vCPUs (AMD EPYC).", "Our DFT code, r²SCAN single point with band energies (8 atoms, 147 k-points, bands at 4 k-points): 6 s on 4 vCPUs (AMD EPYC).", "Our DFT code, r²SCAN DFPT permittivity and Born charges with their ground state (8 atoms, 75 k-points): 5.3 min on 4 vCPUs (AMD EPYC).", "Our DFT code, r²SCAN DFPT Γ-point phonons with their ground state (8 atoms, 75 k-points): 6.4 min on 16 vCPUs (AMD EPYC).", "pydefect, finite-size charge corrections, 14 runs: 2 to 3 s each on 4 vCPUs (Intel Xeon), summing to 29 s.", "Its runs, timed or not, include those on the perfect crystal, and the semilocal search for the defect's structures."]}}